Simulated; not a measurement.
{"formula": "LaNi12B6", "space_group": "Cmc2_1", "property": "relaxed structure and ground state", "method": {"name": "r²SCAN+D3", "program": "dft", "in_general": "The crystal is relaxed with density functional theory in a plane-wave PAW code, using r²SCAN+D3, with spin. That is r²SCAN, a meta-GGA functional, with the D3(BJ) correction for dispersion forces. DFT starts from a learned potential's guess (PET-MAD or PET-OMat) where that lies near the starting structure, and from the starting structure too where the guess goes far. A few collinear magnetic orders are tried wherever a moment survives, and the relaxation keeps the starting symmetry unless such an order lowers it. All this is at 0 K, for perfectly ordered crystals, without zero-point energy, spin–orbit coupling or a Hubbard U. D3 adds an attraction between pairs of atoms, whose strength goes by their elements and their numbers of neighbours. It is used with Becke–Johnson damping and without its three-body term. D4 has one, but its pair terms differ too, since they depend on charges and have other fitted numbers. In the binding between layers, chains or molecules, that difference outweighed the triples in about half of 38 crystals that we compared. For some elements the pairs' strength can change abruptly with the number of neighbours, which put steps of up to 75 meV per atom in the energies of their measured crystals as we scaled the cells. Such steps turned up with Cr, Mn, Fe, Co, Ni, Ge, Mo, Tc, Ru, Pd, In, Sn, W, Re, Tl and Pb, though seldom with some of them."}, "notes": ["The dispersion term of r²SCAN+D3 can change abruptly with an atom's number of neighbours. As we scaled measured crystals' cells, this put steps of up to 15 meV per atom in the energies of some with Ni. We didn't check this crystal or its elements' references for such a step. One could make its cell and energy wrong."], "values": {"volume_Å3_per_atom": 10.01, "density_g_per_cm3": 7.93, "formation_energy_eV_per_atom": -0.411, "band_gap_eV": 0.0, "magnetic_order": "none"}, "structure": {"cell": {"a": 9.497, "b": 7.318, "c": 10.946}, "sites": [["La", "4a", 0, 0.1676, -0.0007], ["Ni", "4a", 0, 0.2235, 0.3993], ["Ni", "4a", 0, 0.4302, 0.5838], ["Ni", "8b", 0.1336, 0.0126, 0.2437], ["Ni", "8b", 0.133, 0.3285, 0.7637], ["Ni", "8b", 0.1326, 0.3415, 0.2248], ["Ni", "8b", 0.1816, 0.1886, 0.5623], ["Ni", "8b", 0.1901, 0.4654, 0.4321], ["B", "4a", 0, 0.1642, 0.6675], ["B", "4a", 0, 0.4859, 0.3376], ["B", "8b", 0.2058, 0.1912, 0.3779], ["B", "8b", 0.2134, 0.4637, 0.6131]], "relaxed_in": "r²SCAN+D3", "starting_structure": "a measured one from the Crystallography Open Database", "before_relaxation": {"space_group": "Cmc2_1", "cell": {"a": 9.598, "b": 7.414, "c": 11.075}, "sites": [["La", "4a", 0, 0.1672, 0], ["Ni", "4a", 0, 0.2219, 0.3993], ["Ni", "4a", 0, 0.4324, 0.5837], ["Ni", "8b", 0.1322, 0.0126, 0.2455], ["Ni", "8b", 0.1316, 0.3267, 0.7647], ["Ni", "8b", 0.133, 0.3425, 0.225], ["Ni", "8b", 0.182, 0.1872, 0.5621], ["Ni", "8b", 0.1919, 0.4661, 0.4317], ["B", "4a", 0, 0.167, 0.667], ["B", "4a", 0, 0.486, 0.34], ["B", "8b", 0.205, 0.197, 0.376], ["B", "8b", 0.216, 0.457, 0.614]]}}, "measured": ["Measured at an unlisted temperature: a = 9.598 Å, b = 7.414 Å and c = 11.075 Å (Izvestiya Akademii Nauk SSSR, Neorganicheskie Materialy 26, 2220, 1990; COD 1511616). The relaxed volume is 3.5% smaller. In the measured cell, the relaxed fractional coordinates put every atom within 0.06 Å of its measured place."], "notes_on_the_results": {"notes": ["Relaxed LaNi₁₂B₆: space group Cmc2_1, 38 atoms in the primitive cell, 10.01 Å³ per atom, 7.93 g/cm³", "Neighbours: La has 6 B at 3.05 to 3.26 Å and 18 Ni at 3.05 to 3.34 Å [5 more B at 3.53 to 3.63 Å]. Ni1 has 3 B (2 at 1.98 and 1 at 2.04 Å), 9 Ni at 2.45 to 2.63 Å and 1 La at 3.06 Å. Ni2 has 3 B (2 at 2.07 and 1 at 2.15 Å), 9 Ni at 2.46 to 2.60 Å and 1 La at 3.09 Å [1 more B at 2.73 Å]. Ni3 has 3 B (1 at 1.99, 1 at 2.05 and 1 at 2.08 Å), 8 Ni at 2.42 to 2.68 Å and 2 La at 3.17 and 3.34 Å. Ni4 has 4 B at 1.98 to 2.07 Å, 8 Ni at 2.44 to 2.59 Å and 1 La at 3.10 Å. Ni5 has 3 B (1 at 2.03, 1 at 2.06 and 1 at 2.12 Å), 9 Ni at 2.42 to 2.60 Å and 1 La at 3.05 Å. Ni6 and Ni7 have 4 B at 1.99 to 2.11 Å, 7 Ni at 2.44 to 2.68 Å and 2 La at 3.19 to 3.32 Å [more Ni from 3.29 Å]. B1, B2, B3 and B4 have 7 Ni at 1.98 to 2.15 Å and 1 La at 3.05 to 3.26 Å.", "Formation energy: −0.411 eV per atom, from double hcp La (space group P6_3/mmc), ferromagnetic fcc Ni (space group Fm-3m) and α-rhombohedral B (space group R-3m).", "Magnetism: no moments. No lower state came from starting with parallel or opposed spins.", "Band gap (r²SCAN+D3): none, so it is a metal. The density of states at the Fermi level, averaged over about 0.1 eV, is 0.43 per eV per atom."]}, "run_times": {"this_calculation": ["The learned potential PET-OMat, first guess at the structure, which DFT may not use (38 atoms): 15 s on 4 vCPUs (AMD EPYC).", "r²SCAN+D3 single point, 17 runs: from 20 s (38 atoms, 96 k-points, light settings) to 2.2 min (76 atoms, 48 k-points, spin-polarised, light settings) on 16 vCPUs, summing to 17 min.", "r²SCAN+D3 relaxation (38 atoms, 108 k-points, 5 steps): 38 s on 16 vCPUs (AMD EPYC).", "r²SCAN+D3 single point with band energies (38 atoms, 144 k-points, bands at 129 k-points): 2.2 min on 16 vCPUs (AMD EPYC).", "s-dftd3, D3 dispersion energies at several volumes (38 atoms): 1 s on 4 vCPUs (AMD EPYC).", "Together these used 5.2 vCPU-hours."]}}